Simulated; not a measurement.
{"formula": "HfMnAl2", "space_group": "Cmcm", "property": "magnetic ground state among collinear orders", "method": {"name": "r²SCAN", "program": "dft", "known_error": "On metals of V to Ni other than oxides and halides in our tests, it told rightly whether a magnet has a net moment or is an antiferromagnet in 82 of 96, made strong magnets' net moments 14% too large on average, and gave moments to 13 of 22 that have no magnetic order. Its competing phases and elements may have used any of our builds. Put on one zero, their energies agreed within 0.13 meV per atom in nine of ten, but about one magnetic run in fifty ended in another state."}, "notes": ["The moments are spins alone, and a site's is that within a sphere whose radius is about 0.4 of its atom's shortest bond.", "The values with spin–orbit coupling rest on a further run, with no atom moved and the spins started along c. All the others leave it out.", "Moments that are too large can reverse the polarisation's sign, as they do in iron.", "In our tests r²SCAN made most magnetic metals' net moments too large, a few by over half. A weak moment can be several times too large, and even a large one may not be real."], "caution": "Some of these results are doubtful; see the notes after them.", "structure": {"cell": {"a": 4.144, "b": 9.777, "c": 6.523}, "sites": [["Hf", "4c", 0, 0.0742, 0.25], ["Mn", "4c", 0, 0.791, 0.25], ["Al", "8f", 0, 0.3686, 0.0525]], "relaxed_in": "r²SCAN", "starting_structure": "a calculated one from the Alexandria database"}, "values": {"magnetic_order": "ferromagnetic", "kind_of_order_is_decided_in_this_method": true, "net_moment_μB_per_formula_unit": 2.82, "magnetisation_T": 0.5, "site_moments_μB": {"Hf": -0.19, "Mn": 3.12}, "spin_polarisation_at_fermi_level_percent": -11, "with_spin_orbit": {"sizes_of_spin_moments_μB": {"Hf": 0.19, "Mn": 3.11}, "net_spin_moment_μB_per_formula_unit": 2.81}, "without_it_on_the_same_k_points": {"sizes_of_spin_moments_μB": {"Hf": 0.19, "Mn": 3.12}, "net_spin_moment_μB_per_formula_unit": 2.81}, "list_of_orders": [{"order": "parallel spins", "energy_meV_per_magnetic_atom": 0}, {"order": "spins opposed in none of the Mn–Mn pairs at 3.95 Å, none at 4.14 Å and all at 5.23 Å", "energy_meV_per_magnetic_atom": 63}, {"order": "spins opposed in 1/4 of the Mn–Mn pairs at 3.95 Å, half at 4.14 Å and 1/4 at 5.23 Å", "energy_meV_per_magnetic_atom": 104}, {"order": "spins opposed in half of the Mn–Mn pairs at 3.95 Å, none at 4.14 Å and half at 5.23 Å", "energy_meV_per_magnetic_atom": 158}, {"order": "spins opposed in all of the Mn–Mn pairs at 3.95 Å, none at 4.14 Å and all at 5.23 Å", "energy_meV_per_magnetic_atom": 365}]}, "ground_state": {"method": "r²SCAN", "program": "dft", "energy_above_hull_meV_per_atom": 89}, "notes_on_the_results": {"notes": ["By their coarse meshes of k-points, the list's energies can be several meV off.", "The polarisation is averaged over about 0.1 eV, and is negative since it favours the minority spin.", "This is the lowest state found from 11 collinear starts. The list's distances and energies, per Mn, are from rougher runs with fewer k-points, on the structure relaxed from parallel spins. With the two compared states relaxed and with the full k-points, the best other state lies 51 meV per Mn higher. The list leaves out further states, from +205 up."]}}